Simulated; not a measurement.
{"formula": "Co2TiGa", "space_group": "Fm-3m", "property": "relaxed structure and ground state", "method": {"name": "revPBE+D3", "program": "dft", "in_general": "The crystal is relaxed with density functional theory in a plane-wave PAW code, using revPBE+D3, with spin. That is revPBE, a GGA functional, with the D3(BJ) correction for dispersion forces. DFT starts from a learned potential's guess (PET-MAD or PET-OMat) where that lies near the starting structure, and from the starting structure too where the guess goes far. A few collinear magnetic orders are tried wherever a moment survives, and the relaxation keeps the starting symmetry unless such an order lowers it. All this is at 0 K, for perfectly ordered crystals, without zero-point energy, spin–orbit coupling or a Hubbard U."}, "values": {"volume_Å3_per_atom": 11.8, "density_g_per_cm3": 8.28, "formation_energy_eV_per_atom": -0.606, "band_gap_eV": 0.0, "magnetic_order": "ferromagnetic", "net_spin_moment_μB_per_formula_unit": 1.0, "largest_atomic_spin_moment_μB": 0.6}, "structure": {"cell": {"a": 5.737}, "sites": [["Co", "8c", 0.25, 0.25, 0.25], ["Ti", "4a", 0, 0, 0], ["Ga", "4b", 0.5, 0.5, 0.5]], "relaxed_in": "revPBE+D3", "starting_structure": "a measured one from the Crystallography Open Database", "before_relaxation": {"space_group": "Fm-3m", "cell": {"a": 5.848}, "sites": [["Co", "8c", 0.25, 0.25, 0.25], ["Ti", "4a", 0, 0, 0], ["Ga", "4b", 0.5, 0.5, 0.5]]}}, "measured": ["Measured at an unlisted temperature: a = 5.848 Å (Ooiwa, Journal of the Physical Society of Japan 54, 1581, 1985; COD 1525031). The relaxed volume is 5.6% smaller."], "notes_on_the_results": {"notes": ["Relaxed Co₂TiGa: space group Fm-3m, 4 atoms in the primitive cell, 11.80 Å³ per atom, 8.28 g/cm³", "Neighbours: Co has 4 Ti at 2.48 Å, 4 Ga at 2.48 Å and 6 Co at 2.87 Å. Ti has 8 Co at 2.48 Å and 6 Ga at 2.87 Å. Ga has 8 Co at 2.48 Å and 6 Ti at 2.87 Å.", "Formation energy: −0.606 eV per atom, from ferromagnetic hcp Co (space group P6_3/mmc), ω-Ti (space group P6/mmm; revPBE+D3 puts this form 19 meV per atom lower than hcp Ti) and α-Ga (space group Cmce).", "Magnetism: ferromagnetic, with a net moment of 1.00 μB per formula unit (μ₀M = 0.247 T). The moments within atomic spheres, whose radii are about 0.4 of each atom's shortest bond and so grow with it, are Co 0.60, Ti −0.10 μB.", "This is the lowest state found from eight collinear starts. On the structure relaxed from parallel spins, rougher runs with fewer k-points give the states these energies in meV per Co, by the share of Co–Co pairs that are opposed: parallel, 0; 1/3 at 2.87 Å, +5.8; 1/6 at 2.87 Å, +10.1; 2/3 at 2.87 Å (0.3 μB on Co), +28. With each relaxed and with the full k-points, the best other state lies 8.0 meV per Co higher. The list leaves out the state without moments, which lies at +35.", "Band gap (revPBE+D3): none, so it is a metal. The density of states at the Fermi level, averaged over about 0.1 eV, is 0.36 per eV per atom. Its spin polarisation is 97%, in favour of the majority spin. It is on the verge of being a half-metal, and isn't counted as one: the minority spin has a gap of 0.14 eV, with the Fermi level within 0.05 eV of its lower edge."]}, "run_times": {"this_calculation": ["revPBE+D3 single point, 7 runs: from 2 s (4 atoms, 9×9×9 k-mesh, light settings) to 29 s (16 atoms, 216 k-points, spin-polarised, light settings) on 4 vCPUs, summing to 64 s.", "revPBE+D3 single point (16 atoms, 1,024 k-points, spin-polarised): 35 s on 16 vCPUs (Intel Xeon).", "revPBE+D3 relaxation, 3 runs (spin-polarised): from 9 s (4 atoms, 16×16×16 k-mesh, 4 steps) to 15 s (4 atoms, 9×9×9 k-mesh, 5 steps) on 4 vCPUs, summing to 35 s.", "revPBE+D3 relaxation, 3 runs (spin-polarised, 5 steps): from 13 s (16 atoms, 196 k-points) to 43 s (16 atoms, 1,024 k-points) on 16 vCPUs (AMD EPYC), summing to 75 s.", "revPBE+D3 single point, 5 runs (spin-polarised, light settings): from 4 s (4 atoms, 9×9×9 k-mesh) to 29 s (8 atoms, 432 k-points) on 4 vCPUs, summing to 76 s.", "revPBE+D3 single point with band energies, 3 runs (4 atoms, 16×16×16 k-mesh, spin-polarised): from 17 s (bands at 5 k-points) to 26 s (bands at 145 k-points) on 4 vCPUs (Intel Xeon), summing to 60 s.", "s-dftd3, D3 dispersion energies at several volumes (4 atoms): 1 s on 4 vCPUs (AMD EPYC).", "Together these used 45 vCPU-minutes."]}}